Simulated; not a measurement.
{"material": "amorphous Nb₀.₅Y₀.₅O₁.₇₁N₀.₁₉ on AlGaAs₂", "family": "amorphous insulators on silicon, germanium and other cubic channels", "design": {"channel": "AlGaAs2", "host": "Y", "guest": "Nb", "share": 0.5, "nitrogen": 0.1}, "what": "one periodic stack of amorphous Nb₀.₅Y₀.₅O₁.₇₁N₀.₁₉ and AlGaAs₂(001), with two interfaces", "formula": "Al24Ga24Nb22Y22As40N10O85", "method": "A stack is periodic, with two abrupt interfaces on AlGaAs₂(001), and has no native oxide, interlayer, hydrogen or fixed charge. Both of the channel's faces end in Al and Ga. The insulator has just enough extra anions to take the electrons of the faces' cut bonds. The channel is an unstrained, ordered cell of eight atoms, and not a random alloy. The insulator was melted and quenched between the faces by the learned potential PET-MAD, with every mass set to 25 u, under restraints that keep the channel whole, its back bonds free of anions, the anions apart and the film unpolarised. Then r²SCAN relaxed it for up to about eight steps at one k-point, with the channel's inner planes held, and lined up the two sides by the potentials at their atoms. The insulator's edges are medians over 6 cells of the glass alone, which PET-MAD quenched and r²SCAN relaxed. They are from PBE0 with 1/ε∞ of exact exchange, in one snapshot of PET-MAD's zero-point and 300 K vibrations. The channel's edges are HSE06's at r²SCAN's lattice, with the valence edge raised as spin–orbit coupling raises r²SCAN's. The code is our DFT code, but for the channel's lattice and spin–orbit shift and the glass's ε∞, which are VASP's.", "check_against_measurements": {"summary": "This method failed its check, against internal photoemission from one group on 12 channels and photoemission from seven groups on silicon. Between channels, a change in the insulator's conduction edge over the channel's valence edge was 0.68 eV off (root mean square), where 0.5 was allowed and predicting no change gives 0.70. A change of insulator was 0.69 eV off for electrons, against 0.64, and 0.87 for holes, against 0.92. Without silica, both were about twice as far off as predicting no change. Against internal photoemission, the conduction edges of insulators other than silica lay 0.5 eV too low on silicon, on average, and 0.5 eV too high on germanium. Barriers for holes were 0.7 eV too high on average, and Al₂O₃'s and HfO₂'s on silicon 0.9 to 2.3 eV too high. Nine of the alloy channels weren't compared, SiGe among them. The channel's gap, which the barrier for electrons subtracts, is unchecked, as are the density, the permittivity and the bonds.", "properties": {}}, "caveats": ["The potential feels no long-range field, and it sets where the ions near the interface end up, and so the interface's dipole. Melting eight pairs again in r²SCAN moved their mean barriers by up to 0.7 eV, and the standard errors leave that out.", "A stack has a gap if r²SCAN gives it over 0.3 eV at its one k-point. The others are averaged in, and the mean is unsound if they are the majority.", "By our own rule, a cell is partly crystallised if its cations' strongest Bragg peak is over half a perfect crystal's. Glassy ones have 0.15 to 0.4 of it, and some lie between.", "The hybrid's gaps of these glasses can miss those of real films by about 2 eV either way. Silica's is 9.9 eV against a measured 8.9 (Afanas'ev and Stesmans, 2000)."], "this_stack": {"electron_barrier_ev": -0.128, "hole_barrier_ev": 2.994, "r2scan_gap_at_one_k_point_ev": 1.273}, "mean_of_all_stacks": {"electron_barrier_ev": 0.143, "hole_barrier_ev": 2.723, "percent_with_a_gap": 100.0}, "partly_crystallised": false, "strongest_bragg_peak_of_the_cations": 0.256, "mean_atom_of_the_channel_faces": {"bonds_to_insulator_anions": 2.188, "bonds_to_insulator_cations": 0.125, "bonds_along_the_face": 0.0, "share_with_under_four_bonds": 0.0}, "largest_force_left_ev_angstrom": 0.074, "quench_ps": 13.8, "structure_from_learned_potential": {"lattice_angstrom": [[11.347, 0.0, 0.0], [0.0, 11.347, 0.0], [0.0, 0.0, 32.949]], "sites_fractional": [["Al", 0.983, 0.9853, 0.4306], ["Ga", 0.2733, 0.2575, 0.4272], ["Al", 0.9599, 0.4506, 0.4379], ["Ga", 0.2527, 0.7805, 0.4316], ["Al", 0.4601, 0.9887, 0.4383], ["Ga", 0.72, 0.2632, 0.4206], ["Al", 0.481, 0.4841, 0.4241], ["Ga", 0.7707, 0.7742, 0.4298], ["As", 0.1174, 0.3694, 0.3923], ["As", 0.3762, 0.1155, 0.3846], ["As", 0.1173, 0.8788, 0.3854], ["As", 0.3637, 0.6328, 0.3902], ["As", 0.61, 0.3851, 0.3768], ["As", 0.8625, 0.123, 0.3895], ["As", 0.6114, 0.877, 0.3938], ["As", 0.8798, 0.6186, 0.3927], ["Al", 0.9956, 0.2454, 0.3463], ["Ga", 0.2468, 0.9976, 0.3431], ["Al", 0.9971, 0.7444, 0.3454], ["Ga", 0.2426, 0.4992, 0.3468], ["Al", 0.4935, 0.2433, 0.3413], ["Ga", 0.7429, 0.9959, 0.3462], ["Al", 0.4982, 0.7493, 0.3464], ["Ga", 0.7558, 0.5066, 0.3438], ["As", 0.1246, 0.125, 0.3013], ["As", 0.3754, 0.375, 0.3013], ["As", 0.1246, 0.625, 0.3013], ["As", 0.3754, 0.875, 0.3013], ["As", 0.6246, 0.125, 0.3013], ["As", 0.8754, 0.375, 0.3013], ["As", 0.6246, 0.625, 0.3013], ["As", 0.8754, 0.875, 0.3013], ["Al", 0.0, 0.0, 0.2583], ["Ga", 0.25, 0.25, 0.2583], ["Al", 0.0, 0.5, 0.2583], ["Ga", 0.25, 0.75, 0.2583], ["Al", 0.5, 0.0, 0.2583], ["Ga", 0.75, 0.25, 0.2583], ["Al", 0.5, 0.5, 0.2583], ["Ga", 0.75, 0.75, 0.2583], ["As", 0.1246, 0.375, 0.2152], ["As", 0.3754, 0.125, 0.2152], ["As", 0.1246, 0.875, 0.2152], ["As", 0.3754, 0.625, 0.2152], ["As", 0.6246, 0.375, 0.2152], ["As", 0.8754, 0.125, 0.2152], ["As", 0.6246, 0.875, 0.2152], ["As", 0.8754, 0.625, 0.2152], ["Al", 0.0, 0.25, 0.1722], ["Ga", 0.25, 0.0, 0.1722], ["Al", 0.0, 0.75, 0.1722], ["Ga", 0.25, 0.5, 0.1722], ["Al", 0.5, 0.25, 0.1722], ["Ga", 0.75, 0.0, 0.1722], ["Al", 0.5, 0.75, 0.1722], ["Ga", 0.75, 0.5, 0.1722], ["As", 0.1246, 0.125, 0.1291], ["As", 0.3754, 0.375, 0.1291], ["As", 0.1246, 0.625, 0.1291], ["As", 0.3754, 0.875, 0.1291], ["As", 0.6246, 0.125, 0.1291], ["As", 0.8754, 0.375, 0.1291], ["As", 0.6246, 0.625, 0.1291], ["As", 0.8754, 0.875, 0.1291], ["Al", 0.9994, 0.0029, 0.0849], ["Ga", 0.2474, 0.2563, 0.0864], ["Al", 0.9899, 0.5102, 0.0879], ["Ga", 0.2499, 0.7576, 0.0836], ["Al", 0.4968, 0.0068, 0.084], ["Ga", 0.7537, 0.2458, 0.0838], ["Al", 0.4986, 0.4997, 0.0847], ["Ga", 0.7447, 0.7501, 0.0855], ["As", 0.1057, 0.3765, 0.0475], ["As", 0.3897, 0.1564, 0.0429], ["As", 0.1312, 0.8981, 0.0385], ["As", 0.3711, 0.6247, 0.0392], ["As", 0.6375, 0.3845, 0.0426], ["As", 0.8877, 0.1262, 0.0368], ["As", 0.6228, 0.8785, 0.0404], ["As", 0.8863, 0.6475, 0.0445], ["Al", 0.0068, 0.264, 0.9885], ["Ga", 0.2354, 0.0745, 0.002], ["Al", 0.0175, 0.7771, 0.9897], ["Ga", 0.1876, 0.5373, 0.0088], ["Al", 0.5443, 0.2743, 0.9879], ["Ga", 0.7903, 0.965, 0.9994], ["Al", 0.4972, 0.7558, 0.9953], ["Ga", 0.7946, 0.494, 0.0046], ["O", 0.4052, 0.3087, 0.7369], ["N", 0.9979, 0.6529, 0.5402], ["O", 0.9217, 0.3196, 0.7846], ["O", 0.6827, 0.2492, 0.5599], ["Nb", 0.2834, 0.3281, 0.9509], ["O", 0.9872, 0.4484, 0.4891], ["Y", 0.9052, 0.9062, 0.5153], ["O", 0.9038, 0.703, 0.8944], ["O", 0.4485, 0.3734, 0.96], ["O", 0.0682, 0.627, 0.9843], ["O", 0.5095, 0.1308, 0.966], ["O", 0.1885, 0.9581, 0.6537], ["Nb", 0.3722, 0.4078, 0.7788], ["Nb", 0.3183, 0.2034, 0.5884], ["O", 0.7549, 0.427, 0.7167], ["Y", 0.803, 0.3373, 0.5074], ["O", 0.04, 0.9694, 0.8824], ["Nb", 0.9647, 0.0599, 0.7256], ["O", 0.7257, 0.9935, 0.9464], ["N", 0.8374, 0.8562, 0.5799], ["O", 0.2275, 0.3651, 0.7969], ["N", 0.6851, 0.2721, 0.9542], ["O", 0.9271, 0.4556, 0.8943], ["O", 0.6912, 0.6889, 0.6121], ["Y", 0.8999, 0.7592, 0.7563], ["O", 0.3371, 0.907, 0.456], ["O", 0.8716, 0.5787, 0.6554], ["Nb", 0.8224, 0.3426, 0.9257], ["N", 0.289, 0.7946, 0.7004], ["O", 0.0534, 0.0197, 0.4761], ["Nb", 0.8481, 0.4503, 0.7659], ["Y", 0.3765, 0.9613, 0.6725], ["O", 0.0145, 0.9033, 0.7131], ["O", 0.603, 0.1917, 0.68], ["O", 0.9882, 0.0417, 0.6093], ["Nb", 0.4977, 0.7574, 0.8654], ["N", 0.6239, 0.4116, 0.6487], ["O", 0.208, 0.4751, 0.951], ["O", 0.9507, 0.072, 0.7809], ["O", 0.7264, 0.4364, 0.8027], ["O", 0.5141, 0.6711, 0.5372], ["O", 0.5474, 0.9707, 0.7101], ["O", 0.1275, 0.7007, 0.8712], ["O", 0.9923, 0.8199, 0.811], ["O", 0.7496, 0.5098, 0.9504], ["Nb", 0.6355, 0.6197, 0.5052], ["Y", 0.0603, 0.4377, 0.549], ["O", 0.74, 0.678, 0.7309], ["O", 0.2246, 0.0622, 0.5732], ["Y", 0.0901, 0.2395, 0.7867], ["N", 0.1715, 0.2184, 0.9758], ["O", 0.6939, 0.0836, 0.8197], ["O", 0.9965, 0.4382, 0.7165], ["O", 0.8157, 0.903, 0.8611], ["Nb", 0.266, 0.8597, 0.9323], ["O", 0.4823, 0.3749, 0.8168], ["Nb", 0.0101, 0.8116, 0.8655], ["O", 0.1133, 0.8013, 0.9426], ["O", 0.3567, 0.1489, 0.6426], ["O", 0.5863, 0.703, 0.9565], ["O", 0.4341, 0.1696, 0.5495], ["Y", 0.5835, 0.3977, 0.5789], ["Y", 0.9063, 0.6818, 0.5983], ["O", 0.4811, 0.3867, 0.5222], ["O", 0.0838, 0.1649, 0.7216], ["Y", 0.2256, 0.0117, 0.5034], ["Y", 0.8974, 0.0861, 0.8467], ["Nb", 0.1095, 0.9455, 0.6012], ["Nb", 0.7284, 0.3102, 0.6751], ["Nb", 0.0218, 0.5386, 0.675], ["O", 0.3027, 0.822, 0.5574], ["O", 0.5496, 0.1641, 0.8823], ["O", 0.3525, 0.5705, 0.757], ["Nb", 0.4621, 0.2637, 0.4872], ["O", 0.4033, 0.6421, 0.6104], ["N", 0.5383, 0.8098, 0.8115], ["O", 0.9309, 0.299, 0.5527], ["O", 0.469, 0.8731, 0.6264], ["O", 0.5954, 0.8933, 0.8843], ["Nb", 0.6766, 0.9236, 0.8289], ["O", 0.0907, 0.8893, 0.5432], ["O", 0.3598, 0.4821, 0.6756], ["O", 0.7341, 0.7395, 0.487], ["N", 0.8156, 0.1031, 0.7006], ["O", 0.5103, 0.6744, 0.6992], ["O", 0.0173, 0.686, 0.7079], ["Nb", 0.6829, 0.0289, 0.6782], ["Nb", 0.3515, 0.6296, 0.7034], ["Nb", 0.4401, 0.7735, 0.581], ["O", 0.8802, 0.8411, 0.9744], ["O", 0.1884, 0.6153, 0.6705], ["O", 0.585, 0.8831, 0.5603], ["Y", 0.5982, 0.8006, 0.7441], ["O", 0.1781, 0.7291, 0.4787], ["O", 0.2043, 0.3182, 0.5775], ["Y", 0.1183, 0.1421, 0.9077], ["O", 0.7225, 0.8666, 0.6678], ["O", 0.2212, 0.5709, 0.5527], ["O", 0.2901, 0.1863, 0.4803], ["O", 0.7496, 0.8763, 0.7784], ["Y", 0.5692, 0.5277, 0.9245], ["O", 0.0604, 0.1847, 0.847], ["O", 0.0648, 0.4888, 0.6201], ["O", 0.8441, 0.2882, 0.6386], ["O", 0.264, 0.2763, 0.9003], ["O", 0.5741, 0.5585, 0.4586], ["O", 0.8022, 0.0597, 0.5283], ["N", 0.075, 0.7833, 0.6223], ["Y", 0.7411, 0.8018, 0.9236], ["O", 0.835, 0.3613, 0.4412], ["Y", 0.6129, 0.069, 0.5367], ["O", 0.8796, 0.8825, 0.4486], ["Y", 0.6826, 0.5986, 0.6738], ["O", 0.9611, 0.2236, 0.9366], ["Nb", 0.1475, 0.7115, 0.5342], ["O", 0.372, 0.8177, 0.971], ["O", 0.4424, 0.6094, 0.8797], ["O", 0.903, 0.5865, 0.7926], ["Y", 0.0586, 0.5811, 0.9189], ["Y", 0.7992, 0.556, 0.8562], ["O", 0.508, 0.0698, 0.4802], ["N", 0.4065, 0.3533, 0.4429], ["O", 0.6601, 0.6735, 0.8779], ["O", 0.9052, 0.384, 0.9808], ["Nb", 0.6318, 0.129, 0.9286], ["Nb", 0.6968, 0.8588, 0.6056], ["O", 0.6881, 0.4178, 0.8843], ["Y", 0.4473, 0.3087, 0.6718], ["O", 0.6891, 0.0433, 0.6188], ["Nb", 0.1287, 0.7961, 0.6792], ["O", 0.2475, 0.0184, 0.9433], ["O", 0.7134, 0.4998, 0.5344], ["O", 0.6367, 0.2584, 0.4719], ["O", 0.4094, 0.3518, 0.6071], ["Y", 0.2694, 0.5003, 0.6138], ["O", 0.7913, 0.2127, 0.883], ["Y", 0.6397, 0.2795, 0.8402], ["Y", 0.8497, 0.1629, 0.5876], ["O", 0.3495, 0.8403, 0.8839]]}, "structure_after_r2scan": {"lattice_angstrom": [[11.347, 0.0, 0.0], [0.0, 11.347, 0.0], [0.0, 0.0, 32.949]], "sites_fractional": [["Al", 0.9868, 0.9822, 0.4299], ["Ga", 0.2793, 0.2546, 0.4279], ["Al", 0.9679, 0.4453, 0.4386], ["Ga", 0.2575, 0.774, 0.4313], ["Al", 0.4651, 0.9826, 0.4367], ["Ga", 0.7258, 0.2617, 0.4215], ["Al", 0.4851, 0.4813, 0.4244], ["Ga", 0.7765, 0.7687, 0.4302], ["As", 0.123, 0.3667, 0.3928], ["As", 0.3776, 0.1129, 0.3846], ["As", 0.1212, 0.8749, 0.3858], ["As", 0.3668, 0.6293, 0.39], ["As", 0.6143, 0.382, 0.3775], ["As", 0.8659, 0.1219, 0.3898], ["As", 0.6168, 0.8721, 0.3941], ["As", 0.8839, 0.6149, 0.3934], ["Al", 0.9974, 0.246, 0.3461], ["Ga", 0.2468, 0.9968, 0.3427], ["Al", 0.9974, 0.7435, 0.3454], ["Ga", 0.2439, 0.4983, 0.3462], ["Al", 0.4941, 0.2432, 0.3416], ["Ga", 0.7438, 0.9956, 0.346], ["Al", 0.4993, 0.7485, 0.3461], ["Ga", 0.757, 0.5066, 0.3438], ["As", 0.1246, 0.125, 0.3013], ["As", 0.3754, 0.375, 0.3013], ["As", 0.1246, 0.625, 0.3013], ["As", 0.3754, 0.875, 0.3013], ["As", 0.6246, 0.125, 0.3013], ["As", 0.8754, 0.375, 0.3013], ["As", 0.6246, 0.625, 0.3013], ["As", 0.8754, 0.875, 0.3013], ["Al", 0.0, 0.0, 0.2583], ["Ga", 0.25, 0.25, 0.2583], ["Al", 0.0, 0.5, 0.2583], ["Ga", 0.25, 0.75, 0.2583], ["Al", 0.5, 0.0, 0.2583], ["Ga", 0.75, 0.25, 0.2583], ["Al", 0.5, 0.5, 0.2583], ["Ga", 0.75, 0.75, 0.2583], ["As", 0.1246, 0.375, 0.2152], ["As", 0.3754, 0.125, 0.2152], ["As", 0.1246, 0.875, 0.2152], ["As", 0.3754, 0.625, 0.2152], ["As", 0.6246, 0.375, 0.2152], ["As", 0.8754, 0.125, 0.2152], ["As", 0.6246, 0.875, 0.2152], ["As", 0.8754, 0.625, 0.2152], ["Al", 0.0, 0.25, 0.1722], ["Ga", 0.25, 0.0, 0.1722], ["Al", 0.0, 0.75, 0.1722], ["Ga", 0.25, 0.5, 0.1722], ["Al", 0.5, 0.25, 0.1722], ["Ga", 0.75, 0.0, 0.1722], ["Al", 0.5, 0.75, 0.1722], ["Ga", 0.75, 0.5, 0.1722], ["As", 0.1246, 0.125, 0.1291], ["As", 0.3754, 0.375, 0.1291], ["As", 0.1246, 0.625, 0.1291], ["As", 0.3754, 0.875, 0.1291], ["As", 0.6246, 0.125, 0.1291], ["As", 0.8754, 0.375, 0.1291], ["As", 0.6246, 0.625, 0.1291], ["As", 0.8754, 0.875, 0.1291], ["Al", 0.0016, 0.0009, 0.085], ["Ga", 0.2525, 0.2507, 0.0864], ["Al", 0.9933, 0.5061, 0.0882], ["Ga", 0.2519, 0.7557, 0.0842], ["Al", 0.4997, 0.0046, 0.0834], ["Ga", 0.7562, 0.2439, 0.0841], ["Al", 0.5015, 0.4974, 0.0851], ["Ga", 0.7437, 0.7503, 0.0852], ["As", 0.1103, 0.37, 0.0484], ["As", 0.3943, 0.1526, 0.0413], ["As", 0.1348, 0.8931, 0.0398], ["As", 0.3744, 0.6217, 0.0402], ["As", 0.6421, 0.383, 0.0429], ["As", 0.8882, 0.1225, 0.037], ["As", 0.6191, 0.8731, 0.0384], ["As", 0.8879, 0.6449, 0.0457], ["Al", 0.0144, 0.2575, 0.9901], ["Ga", 0.2408, 0.06, 0.0019], ["Al", 0.0189, 0.7688, 0.993], ["Ga", 0.1953, 0.5301, 0.0109], ["Al", 0.5575, 0.2684, 0.9879], ["Ga", 0.7914, 0.9587, 0.0003], ["Al", 0.4928, 0.747, 0.9926], ["Ga", 0.8014, 0.4904, 0.0051], ["O", 0.433, 0.2962, 0.7382], ["N", 0.0184, 0.6359, 0.5425], ["O", 0.9397, 0.306, 0.7847], ["O", 0.7015, 0.2344, 0.5608], ["Nb", 0.2946, 0.3198, 0.9546], ["O", 0.0015, 0.43, 0.4896], ["Y", 0.9231, 0.9002, 0.5143], ["O", 0.9238, 0.6942, 0.8938], ["O", 0.4601, 0.3676, 0.9611], ["O", 0.0745, 0.6184, 0.9872], ["O", 0.5318, 0.1248, 0.9669], ["O", 0.216, 0.9423, 0.6528], ["Nb", 0.3938, 0.4003, 0.7782], ["Nb", 0.3402, 0.1889, 0.5882], ["O", 0.7756, 0.4113, 0.717], ["Y", 0.8225, 0.3214, 0.5079], ["O", 0.0552, 0.9671, 0.8822], ["Nb", 0.9931, 0.0452, 0.7292], ["O", 0.7371, 0.9864, 0.9455], ["N", 0.8525, 0.8522, 0.5793], ["O", 0.2485, 0.3577, 0.7957], ["N", 0.6975, 0.2721, 0.9549], ["O", 0.9429, 0.4511, 0.8958], ["O", 0.7116, 0.683, 0.6135], ["Y", 0.9266, 0.7429, 0.7575], ["O", 0.3424, 0.9014, 0.4555], ["O", 0.8977, 0.5673, 0.6539], ["Nb", 0.8351, 0.3381, 0.9273], ["N", 0.3145, 0.781, 0.7006], ["O", 0.0596, 0.0128, 0.4758], ["Nb", 0.8682, 0.4385, 0.7662], ["Y", 0.4012, 0.9508, 0.6747], ["O", 0.0465, 0.8903, 0.7156], ["O", 0.6265, 0.1773, 0.6824], ["O", 0.017, 0.0309, 0.6078], ["Nb", 0.5123, 0.7527, 0.8649], ["N", 0.6461, 0.3987, 0.6481], ["O", 0.2172, 0.4663, 0.9533], ["O", 0.9795, 0.056, 0.7847], ["O", 0.7466, 0.4239, 0.803], ["O", 0.5326, 0.6598, 0.5415], ["O", 0.5704, 0.9549, 0.7128], ["O", 0.1621, 0.7203, 0.8806], ["O", 0.0214, 0.7986, 0.813], ["O", 0.7631, 0.5106, 0.9502], ["Nb", 0.6465, 0.6078, 0.5055], ["Y", 0.0806, 0.4226, 0.5488], ["O", 0.7674, 0.6573, 0.7323], ["O", 0.2489, 0.0486, 0.5719], ["Y", 0.1104, 0.2308, 0.7897], ["N", 0.1789, 0.2081, 0.9774], ["O", 0.7132, 0.0712, 0.8203], ["O", 0.0164, 0.4304, 0.7175], ["O", 0.8411, 0.8929, 0.8608], ["Nb", 0.2603, 0.8404, 0.9269], ["O", 0.4996, 0.3718, 0.8179], ["Nb", 0.0257, 0.8093, 0.8674], ["O", 0.1054, 0.7974, 0.9463], ["O", 0.3782, 0.1352, 0.6428], ["O", 0.5883, 0.6985, 0.9546], ["O", 0.457, 0.1602, 0.5499], ["Y", 0.6024, 0.3831, 0.5781], ["Y", 0.9216, 0.6779, 0.5983], ["O", 0.4931, 0.3777, 0.523], ["O", 0.1084, 0.1544, 0.725], ["Y", 0.2339, 0.0076, 0.5012], ["Y", 0.9125, 0.0823, 0.8488], ["Nb", 0.1359, 0.9311, 0.6006], ["Nb", 0.7487, 0.2966, 0.6749], ["Nb", 0.0468, 0.5249, 0.6747], ["O", 0.3135, 0.8029, 0.565], ["O", 0.5612, 0.1582, 0.8824], ["O", 0.3791, 0.5606, 0.7544], ["Nb", 0.471, 0.2577, 0.4869], ["O", 0.423, 0.6324, 0.6168], ["N", 0.561, 0.8011, 0.811], ["O", 0.9485, 0.2881, 0.555], ["O", 0.4937, 0.8618, 0.6286], ["O", 0.6184, 0.8843, 0.8828], ["Nb", 0.6989, 0.9105, 0.8289], ["O", 0.109, 0.877, 0.5426], ["O", 0.3753, 0.463, 0.6761], ["O", 0.7452, 0.7265, 0.4873], ["N", 0.8414, 0.082, 0.7051], ["O", 0.5385, 0.6585, 0.6982], ["O", 0.0407, 0.6742, 0.7076], ["Nb", 0.7077, 0.0126, 0.6818], ["Nb", 0.3784, 0.6168, 0.7005], ["Nb", 0.458, 0.7593, 0.5846], ["O", 0.8816, 0.8324, 0.977], ["O", 0.2111, 0.6054, 0.6697], ["O", 0.6005, 0.8804, 0.5615], ["Y", 0.6233, 0.7824, 0.7449], ["O", 0.1914, 0.7184, 0.4797], ["O", 0.2276, 0.3031, 0.5766], ["Y", 0.1329, 0.137, 0.9104], ["O", 0.7439, 0.8517, 0.6699], ["O", 0.2422, 0.5582, 0.5535], ["O", 0.2965, 0.183, 0.4815], ["O", 0.775, 0.8586, 0.7788], ["Y", 0.5834, 0.5195, 0.9233], ["O", 0.0718, 0.1858, 0.8502], ["O", 0.0943, 0.4631, 0.6228], ["O", 0.8669, 0.2675, 0.6402], ["O", 0.2797, 0.2672, 0.9039], ["O", 0.5751, 0.556, 0.4596], ["O", 0.8215, 0.055, 0.5267], ["N", 0.0914, 0.7726, 0.6232], ["Y", 0.7522, 0.7905, 0.9253], ["O", 0.839, 0.362, 0.4424], ["Y", 0.6302, 0.0622, 0.5321], ["O", 0.8842, 0.8793, 0.4488], ["Y", 0.7099, 0.5844, 0.6739], ["O", 0.9704, 0.2185, 0.9379], ["Nb", 0.1659, 0.6982, 0.5351], ["O", 0.3608, 0.7893, 0.9661], ["O", 0.4604, 0.6036, 0.8779], ["O", 0.9257, 0.5725, 0.7937], ["Y", 0.0713, 0.5792, 0.9225], ["Y", 0.817, 0.5473, 0.8564], ["O", 0.5127, 0.0627, 0.4788], ["N", 0.4133, 0.3495, 0.4439], ["O", 0.6789, 0.6643, 0.8782], ["O", 0.9129, 0.3793, 0.9821], ["Nb", 0.6503, 0.1255, 0.9275], ["Nb", 0.7136, 0.8536, 0.6059], ["O", 0.7047, 0.4099, 0.8839], ["Y", 0.469, 0.2934, 0.6725], ["O", 0.7145, 0.0316, 0.6226], ["Nb", 0.1526, 0.7832, 0.6792], ["O", 0.2513, 0.9983, 0.9426], ["O", 0.7271, 0.4853, 0.5328], ["O", 0.6475, 0.2474, 0.474], ["O", 0.4313, 0.3377, 0.6078], ["Y", 0.2917, 0.4832, 0.6134], ["O", 0.7981, 0.2004, 0.886], ["Y", 0.6535, 0.2701, 0.8404], ["Y", 0.8689, 0.1465, 0.5879], ["O", 0.3708, 0.8373, 0.8823]]}, "definitions": "The barrier for holes is the channel's valence edge less the insulator's, and that for electrons is the insulator's conduction edge less the channel's. By our own rule, the glass's valence edge passes over one filled level for every 20 anions, which in oxides usually puts it 0.2 to 0.7 eV under the highest, and with nitrogen can put it further. Its conduction edge passes over up to as many empty levels that are spread over fewer than ten atoms.", "run_times": ["r²SCAN and HSE06 on the channel's crystal in our DFT code (8 atoms): 41 s on 16 vCPUs (AMD EPYC).", "melt, quench and vibrations of the glass with PET-MAD, 6 runs (99 atoms): 1,656 to 3,267 s each on 4 vCPUs (AMD EPYC).", "r²SCAN relaxation of the glass in our DFT code, 6 runs (99 atoms): 288 to 817 s each on 16 vCPUs (AMD EPYC, Intel Xeon).", "levels of the glass in our DFT code, once with HSE06 and twice with dielectric-dependent PBE0, 6 runs (99 atoms): 209 to 540 s each on 16 vCPUs (AMD EPYC, Intel Xeon).", "melt and quench of the insulator on the channel with PET-MAD, 10 runs (227 atoms): 966 to 1,343 s each on 16 vCPUs (AMD EPYC).", "r²SCAN relaxation of the stack in our DFT code, 10 runs (227 atoms): 185 to 435 s each on 16 vCPUs (AMD EPYC, Intel Xeon)."]}